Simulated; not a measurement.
{"material": "amorphous Ta₀.₉Si₀.₁O₂.₄₅ on Ge", "family": "amorphous insulators on silicon, germanium and other cubic channels", "design": {"channel": "Ge", "host": "Ta", "guest": "Si", "share": 0.1, "nitrogen": 0}, "what": "one periodic stack of amorphous Ta₀.₉Si₀.₁O₂.₄₅ and Ge(001), with two interfaces", "formula": "Ta32Ge88O104Si4", "method": "A stack is periodic, with two abrupt interfaces on Ge(001), and has no native oxide, interlayer, hydrogen or fixed charge. The insulator has just enough extra anions to take the electrons of the faces' cut bonds. The insulator was melted and quenched between the faces by the learned potential PET-MAD, with every mass set to 25 u, under restraints that keep the channel whole, its back bonds free of anions, the anions apart and the film unpolarised. Then r²SCAN relaxed it for up to about eight steps at one k-point, with the channel's inner planes held, and lined up the two sides by the potentials at their atoms. The insulator's edges are medians over 6 cells of the glass alone, which PET-MAD quenched and r²SCAN relaxed. They are from PBE0 with 1/ε∞ of exact exchange, in one snapshot of PET-MAD's zero-point and 300 K vibrations. The channel's edges are HSE06's at r²SCAN's lattice, with the valence edge raised as spin–orbit coupling raises r²SCAN's. The code is our DFT code, but for the channel's lattice and spin–orbit shift and the glass's ε∞, which are VASP's.", "check_against_measurements": {"summary": "This method failed its check, against internal photoemission from one group on 12 channels and photoemission from seven groups on silicon. Between channels, a change in the insulator's conduction edge over the channel's valence edge was 0.68 eV off (root mean square), where 0.5 was allowed and predicting no change gives 0.70. A change of insulator was 0.69 eV off for electrons, against 0.64, and 0.87 for holes, against 0.92. Without silica, both were about twice as far off as predicting no change. Against internal photoemission, the conduction edges of insulators other than silica lay 0.5 eV too low on silicon, on average, and 0.5 eV too high on germanium. Barriers for holes were 0.7 eV too high on average, and Al₂O₃'s and HfO₂'s on silicon 0.9 to 2.3 eV too high. Nine of the alloy channels weren't compared, SiGe among them. The channel's gap, which the barrier for electrons subtracts, is unchecked, as are the density, the permittivity and the bonds.", "properties": {}}, "caveats": ["The potential feels no long-range field, and it sets where the ions near the interface end up, and so the interface's dipole. Melting eight pairs again in r²SCAN moved their mean barriers by up to 0.7 eV, and the standard errors leave that out.", "A stack has a gap if r²SCAN gives it over 0.3 eV at its one k-point. The others are averaged in, and the mean is unsound if they are the majority.", "By our own rule, a cell is partly crystallised if its cations' strongest Bragg peak is over half a perfect crystal's. Glassy ones have 0.15 to 0.4 of it, and some lie between.", "The hybrid's gaps of these glasses can miss those of real films by about 2 eV either way. Silica's is 9.9 eV against a measured 8.9 (Afanas'ev and Stesmans, 2000)."], "this_stack": {"electron_barrier_ev": 1.571, "hole_barrier_ev": 3.6, "r2scan_gap_at_one_k_point_ev": 0.851}, "mean_of_all_stacks": {"electron_barrier_ev": 1.651, "hole_barrier_ev": 3.52, "percent_with_a_gap": 100.0}, "partly_crystallised": false, "strongest_bragg_peak_of_the_cations": 0.263, "mean_atom_of_the_channel_faces": {"bonds_to_insulator_anions": 2.062, "bonds_to_insulator_cations": 0.0, "bonds_along_the_face": 0.0, "share_with_under_four_bonds": 0.0}, "largest_force_left_ev_angstrom": 0.059, "quench_ps": 13.8, "structure_from_learned_potential": {"lattice_angstrom": [[11.361, 0.0, 0.0], [0.0, 11.361, 0.0], [0.0, 0.0, 32.562]], "sites_fractional": [["Ge", 0.0241, 0.006, 0.4332], ["Ge", 0.2138, 0.2316, 0.4356], ["Ge", 0.0155, 0.5034, 0.4333], ["Ge", 0.2202, 0.7173, 0.4338], ["Ge", 0.5134, 0.036, 0.4311], ["Ge", 0.7359, 0.2223, 0.4408], ["Ge", 0.5149, 0.5029, 0.443], ["Ge", 0.6644, 0.7367, 0.4571], ["Ge", 0.1209, 0.3708, 0.388], ["Ge", 0.3667, 0.137, 0.3909], ["Ge", 0.1266, 0.8654, 0.3894], ["Ge", 0.378, 0.6153, 0.3959], ["Ge", 0.6267, 0.3683, 0.3969], ["Ge", 0.8736, 0.1178, 0.3944], ["Ge", 0.6215, 0.8728, 0.3961], ["Ge", 0.8578, 0.6355, 0.4024], ["Ge", 0.9931, 0.2449, 0.3485], ["Ge", 0.2515, 0.9987, 0.3491], ["Ge", 0.9894, 0.7411, 0.3507], ["Ge", 0.2534, 0.4977, 0.3491], ["Ge", 0.5, 0.2549, 0.3495], ["Ge", 0.75, 0.994, 0.3507], ["Ge", 0.4969, 0.7474, 0.3513], ["Ge", 0.7521, 0.5015, 0.3533], ["Ge", 0.125, 0.125, 0.3053], ["Ge", 0.375, 0.375, 0.3053], ["Ge", 0.125, 0.625, 0.3053], ["Ge", 0.375, 0.875, 0.3053], ["Ge", 0.625, 0.125, 0.3053], ["Ge", 0.875, 0.375, 0.3053], ["Ge", 0.625, 0.625, 0.3053], ["Ge", 0.875, 0.875, 0.3053], ["Ge", 0.0, 0.0, 0.2617], ["Ge", 0.25, 0.25, 0.2617], ["Ge", 0.0, 0.5, 0.2617], ["Ge", 0.25, 0.75, 0.2617], ["Ge", 0.5, 0.0, 0.2617], ["Ge", 0.75, 0.25, 0.2617], ["Ge", 0.5, 0.5, 0.2617], ["Ge", 0.75, 0.75, 0.2617], ["Ge", 0.125, 0.375, 0.2181], ["Ge", 0.375, 0.125, 0.2181], ["Ge", 0.125, 0.875, 0.2181], ["Ge", 0.375, 0.625, 0.2181], ["Ge", 0.625, 0.375, 0.2181], ["Ge", 0.875, 0.125, 0.2181], ["Ge", 0.625, 0.875, 0.2181], ["Ge", 0.875, 0.625, 0.2181], ["Ge", 0.0, 0.25, 0.1744], ["Ge", 0.25, 0.0, 0.1744], ["Ge", 0.0, 0.75, 0.1744], ["Ge", 0.25, 0.5, 0.1744], ["Ge", 0.5, 0.25, 0.1744], ["Ge", 0.75, 0.0, 0.1744], ["Ge", 0.5, 0.75, 0.1744], ["Ge", 0.75, 0.5, 0.1744], ["Ge", 0.125, 0.125, 0.1308], ["Ge", 0.375, 0.375, 0.1308], ["Ge", 0.125, 0.625, 0.1308], ["Ge", 0.375, 0.875, 0.1308], ["Ge", 0.625, 0.125, 0.1308], ["Ge", 0.875, 0.375, 0.1308], ["Ge", 0.625, 0.625, 0.1308], ["Ge", 0.875, 0.875, 0.1308], ["Ge", 0.0001, 0.9993, 0.0858], ["Ge", 0.2546, 0.2474, 0.0866], ["Ge", 0.0097, 0.4913, 0.0893], ["Ge", 0.2522, 0.7493, 0.0876], ["Ge", 0.5092, 0.9935, 0.0887], ["Ge", 0.7478, 0.2525, 0.0875], ["Ge", 0.5013, 0.5002, 0.0853], ["Ge", 0.7521, 0.7494, 0.086], ["Ge", 0.1344, 0.3735, 0.0428], ["Ge", 0.39, 0.1232, 0.048], ["Ge", 0.1307, 0.8739, 0.0439], ["Ge", 0.3805, 0.6317, 0.0428], ["Ge", 0.6238, 0.3724, 0.0415], ["Ge", 0.8769, 0.1328, 0.0449], ["Ge", 0.6317, 0.8778, 0.0412], ["Ge", 0.889, 0.6206, 0.0492], ["Ge", 0.9901, 0.2676, 0.0004], ["Ge", 0.2809, 0.9863, 0.007], ["Ge", 0.0307, 0.7185, 0.0049], ["Ge", 0.2421, 0.5198, 0.0008], ["Ge", 0.5137, 0.227, 0.9979], ["Ge", 0.7343, 0.0332, 0.0012], ["Ge", 0.4822, 0.7776, 0.9984], ["Ge", 0.786, 0.4776, 0.008], ["Ta", 0.9469, 0.3021, 0.519], ["O", 0.0943, 0.2441, 0.5395], ["O", 0.8843, 0.375, 0.9858], ["O", 0.5489, 0.9182, 0.5314], ["O", 0.6206, 0.9278, 0.6121], ["O", 0.6233, 0.1273, 0.9804], ["O", 0.8367, 0.189, 0.8293], ["O", 0.4407, 0.992, 0.7606], ["Ta", 0.0017, 0.7249, 0.7411], ["O", 0.6556, 0.5948, 0.7799], ["Ta", 0.1235, 0.0947, 0.9232], ["O", 0.3563, 0.3866, 0.8832], ["O", 0.3696, 0.5219, 0.5673], ["O", 0.3267, 0.2518, 0.8005], ["O", 0.6493, 0.5809, 0.4557], ["Ta", 0.8855, 0.8691, 0.9237], ["O", 0.7644, 0.729, 0.5962], ["O", 0.8575, 0.982, 0.8762], ["O", 0.5321, 0.0639, 0.6665], ["O", 0.3208, 0.8337, 0.807], ["O", 0.1334, 0.6193, 0.9823], ["O", 0.022, 0.5812, 0.84], ["O", 0.8009, 0.0744, 0.6321], ["O", 0.3303, 0.8855, 0.7047], ["O", 0.3103, 0.4687, 0.9559], ["Ta", 0.7852, 0.1242, 0.7664], ["O", 0.1142, 0.1195, 0.4562], ["O", 0.74, 0.8388, 0.6728], ["O", 0.0247, 0.7757, 0.7963], ["O", 0.3, 0.1598, 0.6262], ["Ta", 0.4007, 0.372, 0.8262], ["O", 0.9326, 0.6568, 0.6849], ["Ta", 0.1931, 0.8455, 0.578], ["O", 0.6438, 0.0931, 0.8831], ["O", 0.5409, 0.7102, 0.5771], ["O", 0.1068, 0.8052, 0.7104], ["O", 0.5101, 0.7519, 0.4745], ["O", 0.9984, 0.394, 0.4731], ["O", 0.5348, 0.4558, 0.9281], ["O", 0.2512, 0.0432, 0.888], ["Ta", 0.9055, 0.832, 0.5198], ["O", 0.8471, 0.4739, 0.7614], ["O", 0.2192, 0.062, 0.7903], ["O", 0.3012, 0.4945, 0.7974], ["O", 0.7284, 0.396, 0.8241], ["O", 0.8196, 0.9862, 0.9606], ["O", 0.1927, 0.8848, 0.6346], ["O", 0.9247, 0.4366, 0.5501], ["O", 0.1646, 0.489, 0.5275], ["O", 0.3454, 0.8247, 0.5559], ["Ta", 0.2485, 0.5196, 0.7444], ["Ta", 0.9893, 0.3718, 0.7472], ["O", 0.5311, 0.721, 0.9514], ["O", 0.2291, 0.0148, 0.5567], ["O", 0.1329, 0.7097, 0.5525], ["Ta", 0.3962, 0.8269, 0.7538], ["O", 0.734, 0.045, 0.7179], ["O", 0.6056, 0.4511, 0.7077], ["Si", 0.6046, 0.7543, 0.9099], ["O", 0.6748, 0.859, 0.8195], ["O", 0.7407, 0.5488, 0.9619], ["Ta", 0.6882, 0.9953, 0.6635], ["Ta", 0.6646, 0.4301, 0.7626], ["O", 0.4128, 0.7216, 0.6608], ["O", 0.3742, 0.469, 0.7099], ["O", 0.8058, 0.9295, 0.5566], ["Ta", 0.8597, 0.7577, 0.6409], ["Ta", 0.3529, 0.1306, 0.7583], ["O", 0.426, 0.0262, 0.8382], ["O", 0.9782, 0.4179, 0.6869], ["O", 0.8346, 0.6666, 0.8183], ["O", 0.0732, 0.5763, 0.7506], ["Ta", 0.6499, 0.8385, 0.5668], ["Ta", 0.2039, 0.1624, 0.5771], ["O", 0.2764, 0.1235, 0.7074], ["Ta", 0.0432, 0.5366, 0.6555], ["O", 0.9547, 0.7762, 0.8792], ["O", 0.941, 0.8894, 0.6302], ["Si", 0.9667, 0.7117, 0.8364], ["O", 0.0386, 0.9626, 0.931], ["O", 0.8411, 0.4973, 0.8823], ["Ta", 0.6938, 0.4944, 0.9112], ["Ta", 0.8842, 0.487, 0.8257], ["O", 0.0443, 0.2198, 0.9535], ["Ta", 0.2555, 0.7641, 0.6723], ["O", 0.3194, 0.2797, 0.5563], ["O", 0.1583, 0.3742, 0.7397], ["O", 0.0881, 0.9467, 0.8415], ["O", 0.5556, 0.7837, 0.7514], ["O", 0.2706, 0.7889, 0.4785], ["O", 0.1815, 0.5933, 0.6796], ["Ta", 0.7064, 0.7475, 0.7793], ["O", 0.706, 0.271, 0.7557], ["O", 0.9941, 0.3744, 0.8071], ["Ta", 0.4071, 0.1705, 0.6716], ["O", 0.5158, 0.4204, 0.7873], ["O", 0.4634, 0.2179, 0.7279], ["O", 0.0627, 0.1121, 0.6072], ["O", 0.6275, 0.6307, 0.8851], ["Ta", 0.4197, 0.6359, 0.606], ["O", 0.5397, 0.857, 0.8844], ["O", 0.0468, 0.1598, 0.8737], ["O", 0.9716, 0.6382, 0.6115], ["O", 0.4452, 0.4678, 0.4903], ["O", 0.3762, 0.8833, 0.9825], ["O", 0.2679, 0.3165, 0.4763], ["Ta", 0.314, 0.4135, 0.5231], ["Si", 0.4076, 0.3942, 0.9303], ["O", 0.7348, 0.7994, 0.9215], ["O", 0.6551, 0.0855, 0.803], ["O", 0.2277, 0.0812, 0.9698], ["O", 0.7124, 0.3218, 0.904], ["O", 0.2566, 0.6967, 0.6129], ["O", 0.4304, 0.2687, 0.9542], ["O", 0.9576, 0.9111, 0.4731], ["Ta", 0.0457, 0.5656, 0.5582], ["O", 0.7386, 0.787, 0.5036], ["Ta", 0.5795, 0.9833, 0.8467], ["O", 0.4646, 0.3187, 0.6569], ["O", 0.4996, 0.5274, 0.6399], ["O", 0.4103, 0.9934, 0.4705], ["Ta", 0.689, 0.2396, 0.8558], ["O", 0.1005, 0.4693, 0.6067], ["Ta", 0.2521, 0.9702, 0.8349], ["O", 0.9363, 0.6729, 0.5255], ["O", 0.6228, 0.1214, 0.4569], ["O", 0.5314, 0.2782, 0.8457], ["Ta", 0.9219, 0.04, 0.5905], ["Ta", 0.4116, 0.8559, 0.5019], ["O", 0.9262, 0.2246, 0.7446], ["O", 0.8083, 0.2592, 0.4869], ["O", 0.8893, 0.1607, 0.5544], ["O", 0.9442, 0.7657, 0.9643], ["Si", 0.4875, 0.4443, 0.68], ["O", 0.3025, 0.686, 0.7384], ["O", 0.0224, 0.9092, 0.5574], ["O", 0.836, 0.7773, 0.7453], ["O", 0.1189, 0.6104, 0.4527], ["Ta", 0.9558, 0.056, 0.841], ["O", 0.9059, 0.0189, 0.7853]]}, "structure_after_r2scan": {"lattice_angstrom": [[11.361, 0.0, 0.0], [0.0, 11.361, 0.0], [0.0, 0.0, 32.562]], "sites_fractional": [["Ge", 0.017, 0.0096, 0.4295], ["Ge", 0.2063, 0.2358, 0.4315], ["Ge", 0.009, 0.5111, 0.4292], ["Ge", 0.2133, 0.7239, 0.4331], ["Ge", 0.5028, 0.0421, 0.4303], ["Ge", 0.7285, 0.2236, 0.4369], ["Ge", 0.5077, 0.5084, 0.44], ["Ge", 0.6415, 0.7492, 0.4561], ["Ge", 0.1143, 0.3758, 0.3858], ["Ge", 0.3621, 0.1418, 0.389], ["Ge", 0.1222, 0.8684, 0.3878], ["Ge", 0.3712, 0.6211, 0.3957], ["Ge", 0.6245, 0.3751, 0.3957], ["Ge", 0.8678, 0.1206, 0.3922], ["Ge", 0.6095, 0.8793, 0.3955], ["Ge", 0.8523, 0.6454, 0.4019], ["Ge", 0.9916, 0.2444, 0.3468], ["Ge", 0.251, 0.9989, 0.348], ["Ge", 0.9878, 0.7396, 0.3494], ["Ge", 0.2525, 0.4984, 0.348], ["Ge", 0.5011, 0.2565, 0.3484], ["Ge", 0.7467, 0.9927, 0.3497], ["Ge", 0.4942, 0.7467, 0.3502], ["Ge", 0.7549, 0.5055, 0.3522], ["Ge", 0.125, 0.125, 0.3053], ["Ge", 0.375, 0.375, 0.3053], ["Ge", 0.125, 0.625, 0.3053], ["Ge", 0.375, 0.875, 0.3053], ["Ge", 0.625, 0.125, 0.3053], ["Ge", 0.875, 0.375, 0.3053], ["Ge", 0.625, 0.625, 0.3053], ["Ge", 0.875, 0.875, 0.3053], ["Ge", 0.0, 0.0, 0.2617], ["Ge", 0.25, 0.25, 0.2617], ["Ge", 0.0, 0.5, 0.2617], ["Ge", 0.25, 0.75, 0.2617], ["Ge", 0.5, 0.0, 0.2617], ["Ge", 0.75, 0.25, 0.2617], ["Ge", 0.5, 0.5, 0.2617], ["Ge", 0.75, 0.75, 0.2617], ["Ge", 0.125, 0.375, 0.2181], ["Ge", 0.375, 0.125, 0.2181], ["Ge", 0.125, 0.875, 0.2181], ["Ge", 0.375, 0.625, 0.2181], ["Ge", 0.625, 0.375, 0.2181], ["Ge", 0.875, 0.125, 0.2181], ["Ge", 0.625, 0.875, 0.2181], ["Ge", 0.875, 0.625, 0.2181], ["Ge", 0.0, 0.25, 0.1744], ["Ge", 0.25, 0.0, 0.1744], ["Ge", 0.0, 0.75, 0.1744], ["Ge", 0.25, 0.5, 0.1744], ["Ge", 0.5, 0.25, 0.1744], ["Ge", 0.75, 0.0, 0.1744], ["Ge", 0.5, 0.75, 0.1744], ["Ge", 0.75, 0.5, 0.1744], ["Ge", 0.125, 0.125, 0.1308], ["Ge", 0.375, 0.375, 0.1308], ["Ge", 0.125, 0.625, 0.1308], ["Ge", 0.375, 0.875, 0.1308], ["Ge", 0.625, 0.125, 0.1308], ["Ge", 0.875, 0.375, 0.1308], ["Ge", 0.625, 0.625, 0.1308], ["Ge", 0.875, 0.875, 0.1308], ["Ge", 0.9982, 0.0007, 0.0861], ["Ge", 0.2518, 0.2502, 0.0867], ["Ge", 0.0057, 0.4958, 0.0889], ["Ge", 0.2503, 0.751, 0.0876], ["Ge", 0.5044, 0.9986, 0.0876], ["Ge", 0.7468, 0.2531, 0.0872], ["Ge", 0.4999, 0.5009, 0.0857], ["Ge", 0.7498, 0.7521, 0.0861], ["Ge", 0.1311, 0.3776, 0.0427], ["Ge", 0.382, 0.1266, 0.0451], ["Ge", 0.1272, 0.8761, 0.0433], ["Ge", 0.3777, 0.6313, 0.0427], ["Ge", 0.6204, 0.3734, 0.0406], ["Ge", 0.8746, 0.1325, 0.0437], ["Ge", 0.629, 0.8812, 0.0406], ["Ge", 0.8845, 0.6246, 0.0474], ["Ge", 0.9862, 0.2732, 0.0012], ["Ge", 0.2748, 0.9862, 0.0043], ["Ge", 0.0283, 0.7223, 0.0038], ["Ge", 0.2376, 0.5228, 0.0004], ["Ge", 0.5099, 0.2301, 0.9958], ["Ge", 0.7293, 0.0367, 0.9999], ["Ge", 0.478, 0.7796, 0.9999], ["Ge", 0.7824, 0.4785, 0.0074], ["Ta", 0.9433, 0.3026, 0.5131], ["O", 0.0907, 0.2358, 0.5319], ["O", 0.8787, 0.3759, 0.9843], ["O", 0.53, 0.9294, 0.531], ["O", 0.6179, 0.9391, 0.6064], ["O", 0.6184, 0.1294, 0.9782], ["O", 0.8113, 0.1951, 0.8254], ["O", 0.4072, 0.0172, 0.7558], ["Ta", 0.9861, 0.7392, 0.7378], ["O", 0.6439, 0.6057, 0.7677], ["Ta", 0.1146, 0.1086, 0.9201], ["O", 0.3519, 0.3962, 0.8807], ["O", 0.3576, 0.5338, 0.5616], ["O", 0.3101, 0.2723, 0.7948], ["O", 0.6349, 0.5941, 0.4547], ["Ta", 0.8808, 0.8753, 0.9224], ["O", 0.7588, 0.7398, 0.5907], ["O", 0.8356, 0.9838, 0.8732], ["O", 0.5255, 0.0786, 0.6606], ["O", 0.286, 0.8511, 0.7986], ["O", 0.13, 0.6226, 0.9815], ["O", 0.0068, 0.5892, 0.8355], ["O", 0.7992, 0.0831, 0.628], ["O", 0.3122, 0.902, 0.6992], ["O", 0.2997, 0.4688, 0.9545], ["Ta", 0.7664, 0.1249, 0.7632], ["O", 0.1073, 0.1233, 0.4522], ["O", 0.7274, 0.848, 0.6678], ["O", 0.0078, 0.7871, 0.7934], ["O", 0.2994, 0.1506, 0.6164], ["Ta", 0.3854, 0.3879, 0.8224], ["O", 0.9212, 0.6665, 0.6819], ["Ta", 0.1801, 0.8418, 0.5745], ["O", 0.6284, 0.1075, 0.8762], ["O", 0.5392, 0.7148, 0.5729], ["O", 0.092, 0.8185, 0.7076], ["O", 0.4888, 0.7669, 0.4742], ["O", 0.9914, 0.3974, 0.4683], ["O", 0.5249, 0.4688, 0.9276], ["O", 0.2346, 0.0855, 0.8782], ["Ta", 0.8957, 0.8351, 0.5156], ["O", 0.8297, 0.4751, 0.7564], ["O", 0.1955, 0.0871, 0.7857], ["O", 0.2858, 0.5114, 0.7937], ["O", 0.7088, 0.4115, 0.82], ["O", 0.8155, 0.9942, 0.9584], ["O", 0.1774, 0.889, 0.6299], ["O", 0.9159, 0.4348, 0.5455], ["O", 0.1517, 0.487, 0.5252], ["O", 0.3393, 0.807, 0.5575], ["Ta", 0.2309, 0.5319, 0.7404], ["Ta", 0.9716, 0.3763, 0.7433], ["O", 0.5265, 0.7222, 0.9527], ["O", 0.2344, 0.0018, 0.5466], ["O", 0.1201, 0.7072, 0.5492], ["Ta", 0.3747, 0.8475, 0.7491], ["O", 0.7262, 0.0553, 0.7119], ["O", 0.5863, 0.4499, 0.7017], ["Si", 0.6009, 0.7622, 0.9126], ["O", 0.6567, 0.8451, 0.8211], ["O", 0.7377, 0.5508, 0.9608], ["Ta", 0.6803, 0.006, 0.6577], ["Ta", 0.6468, 0.4355, 0.757], ["O", 0.4001, 0.7515, 0.6512], ["O", 0.3565, 0.4771, 0.7065], ["O", 0.8005, 0.9399, 0.5518], ["Ta", 0.8475, 0.7644, 0.6373], ["Ta", 0.3235, 0.1556, 0.7498], ["O", 0.4152, 0.0097, 0.836], ["O", 0.9607, 0.4256, 0.6834], ["O", 0.8198, 0.67, 0.8124], ["O", 0.0604, 0.5917, 0.7476], ["Ta", 0.6406, 0.8447, 0.5614], ["Ta", 0.2024, 0.1519, 0.5676], ["O", 0.2551, 0.1438, 0.6975], ["Ta", 0.0297, 0.5432, 0.6527], ["O", 0.9377, 0.7818, 0.8754], ["O", 0.9326, 0.8927, 0.6259], ["Si", 0.9494, 0.719, 0.8324], ["O", 0.0292, 0.9748, 0.9247], ["O", 0.8274, 0.502, 0.8785], ["Ta", 0.6831, 0.506, 0.9104], ["Ta", 0.8687, 0.4949, 0.8221], ["O", 0.0476, 0.2287, 0.9542], ["Ta", 0.2441, 0.7712, 0.6686], ["O", 0.3125, 0.2817, 0.5514], ["O", 0.144, 0.3854, 0.7361], ["O", 0.0723, 0.9616, 0.8388], ["O", 0.5379, 0.81, 0.7493], ["O", 0.2524, 0.8006, 0.4787], ["O", 0.1679, 0.601, 0.6773], ["Ta", 0.6879, 0.7588, 0.774], ["O", 0.6847, 0.274, 0.7552], ["O", 0.9779, 0.3813, 0.803], ["Ta", 0.3946, 0.179, 0.6639], ["O", 0.5, 0.4382, 0.7835], ["O", 0.4452, 0.2302, 0.7212], ["O", 0.0657, 0.1053, 0.5987], ["O", 0.6197, 0.6432, 0.8845], ["Ta", 0.4024, 0.653, 0.5986], ["O", 0.5399, 0.8706, 0.8891], ["O", 0.0161, 0.1718, 0.8732], ["O", 0.9545, 0.6378, 0.6083], ["O", 0.4376, 0.4677, 0.4868], ["O", 0.3716, 0.8815, 0.9822], ["O", 0.2575, 0.3225, 0.4725], ["Ta", 0.3045, 0.4165, 0.5189], ["Si", 0.4005, 0.4007, 0.9286], ["O", 0.7325, 0.7996, 0.9252], ["O", 0.6424, 0.0615, 0.7952], ["O", 0.2245, 0.0661, 0.9621], ["O", 0.6946, 0.3332, 0.9013], ["O", 0.2322, 0.6938, 0.6112], ["O", 0.4288, 0.2742, 0.9512], ["O", 0.9479, 0.914, 0.4691], ["Ta", 0.0313, 0.5635, 0.5555], ["O", 0.7223, 0.7964, 0.5021], ["Ta", 0.5705, 0.9807, 0.8453], ["O", 0.44, 0.3311, 0.6496], ["O", 0.4712, 0.5458, 0.637], ["O", 0.3972, 0.0074, 0.47], ["Ta", 0.6707, 0.2569, 0.8526], ["O", 0.0872, 0.473, 0.6044], ["Ta", 0.2325, 0.9929, 0.8289], ["O", 0.9258, 0.6756, 0.5213], ["O", 0.616, 0.1252, 0.4545], ["O", 0.5148, 0.2847, 0.8378], ["Ta", 0.9139, 0.0433, 0.5857], ["Ta", 0.3917, 0.8704, 0.5022], ["O", 0.9091, 0.2312, 0.7395], ["O", 0.806, 0.2559, 0.4826], ["O", 0.8846, 0.1679, 0.5517], ["O", 0.9512, 0.7757, 0.9614], ["Si", 0.4655, 0.4539, 0.6746], ["O", 0.2946, 0.6997, 0.731], ["O", 0.0145, 0.9092, 0.5525], ["O", 0.8197, 0.7947, 0.7417], ["O", 0.1166, 0.6116, 0.4504], ["Ta", 0.9342, 0.0655, 0.8399], ["O", 0.894, 0.0307, 0.7827]]}, "definitions": "The barrier for holes is the channel's valence edge less the insulator's, and that for electrons is the insulator's conduction edge less the channel's. By our own rule, the glass's valence edge passes over one filled level for every 20 anions, which in oxides usually puts it 0.2 to 0.7 eV under the highest, and with nitrogen can put it further. Its conduction edge passes over up to as many empty levels that are spread over fewer than ten atoms.", "run_times": ["r²SCAN and HSE06 on the channel's crystal in our DFT code (8 atoms): 44 s on 16 vCPUs (Intel Xeon).", "melt, quench and vibrations of the glass with PET-MAD, 6 runs (100 atoms): 1,555 to 1,980 s each on 4 vCPUs (AMD EPYC).", "r²SCAN relaxation of the glass in our DFT code, 6 runs (100 atoms): 198 to 371 s each on 16 vCPUs (AMD EPYC, Intel Xeon).", "levels of the glass in our DFT code, once with HSE06 and twice with dielectric-dependent PBE0, 6 runs (100 atoms): 230 to 503 s each on 16 vCPUs (AMD EPYC, Intel Xeon).", "melt and quench of the insulator on the channel with PET-MAD, 10 runs (228 atoms): 847 to 4,644 s each on 16 vCPUs (AMD EPYC, Intel Xeon).", "r²SCAN relaxation of the stack in our DFT code, 10 runs (228 atoms): 261 to 422 s each on 16 vCPUs (AMD EPYC, Intel Xeon)."]}